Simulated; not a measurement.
{"series": "Ions by the loss of I from CFI2X, in the gas", "what_changes": "the ligand X", "about": "These values are gathered from the members' own records, and the series may have further members that aren't given here. A pair of members is compared in the methods that have both. The methods disagree on it if two put it in opposite orders, each by more than any stated margin, and it's otherwise too close to tell if one is within that margin. Signs are counted likewise. A percentage is null where the mean size is within the margin. Agreement between methods doesn't show that they're right.", "quantities": [{"quantity": "the threshold at 0 K of dissociative attachment, with the electron on what is lost, in eV", "methods_and_checks": ["A threshold is the least energy that an electron has to bring for the parts at rest, with no barrier or resonance calculated, and a negative one means that the step gives out energy. Single points in PySCF, in a triple-zeta basis with diffuse functions (quadruple zeta for CCSD(T)), on ωB97X-D3(BJ) structures, with a shared spin–orbit shift and, unless the value is vertical, zero-point energy. A member may never have been made. Each ion has the lowest form that any start reached. Other isomers weren't searched for, and may lie lower. Thresholds of attachment aren't checked against measurements."], "members": [{"member": "e⁻ + CHFI2 → CHFI + I⁻ (X = H)", "ωB97M-V": -0.89, "PBE0-D3(BJ)": -0.93, "r²SCAN-D4": -1.06, "B2GP-PLYP-D3(BJ)": -0.86, "CCSD(T)": -0.88}, {"member": "e⁻ + CFClI2 → CFClI + I⁻ (X = Cl)", "ωB97M-V": -1.14, "PBE0-D3(BJ)": -1.22, "r²SCAN-D4": -1.35, "B2GP-PLYP-D3(BJ)": -1.1, "CCSD(T)": -1.12}, {"member": "e⁻ + CFBrI2 → CFBrI + I⁻ (X = Br)", "ωB97M-V": -1.13, "PBE0-D3(BJ)": -1.21, "r²SCAN-D4": -1.35, "B2GP-PLYP-D3(BJ)": -1.08, "CCSD(T)": -1.12}], "agreement": {"margin": 0.05, "all methods": {"on_each_member's_sign": {"agree": 3, "disagree": 0}, "on_each_pair's_order": {"agree": 2, "disagree": 0, "too_close_to_tell": 1}}, "PBE0-D3(BJ) against ωB97M-V": {"on_each_member's_sign": {"agree": 3, "disagree": 0}, "on_each_pair's_order": {"agree": 2, "disagree": 0, "too_close_to_tell": 1}, "mean_difference": -0.0667, "mean_absolute_difference_as_percent_of_the_mean_size": 6.3, "mean_absolute_difference_in_changes_between_members_as_percent_of_their_mean_size": 16.0}, "r²SCAN-D4 against ωB97M-V": {"on_each_member's_sign": {"agree": 3, "disagree": 0}, "on_each_pair's_order": {"agree": 2, "disagree": 0, "too_close_to_tell": 1}, "mean_difference": -0.2, "mean_absolute_difference_as_percent_of_the_mean_size": 19.0, "mean_absolute_difference_in_changes_between_members_as_percent_of_their_mean_size": 20.0}, "B2GP-PLYP-D3(BJ) against ωB97M-V": {"on_each_member's_sign": {"agree": 3, "disagree": 0}, "on_each_pair's_order": {"agree": 2, "disagree": 0, "too_close_to_tell": 1}, "mean_difference": 0.04, "mean_absolute_difference_as_percent_of_the_mean_size": 3.8, "mean_absolute_difference_in_changes_between_members_as_percent_of_their_mean_size": 8.0}, "CCSD(T) against ωB97M-V": {"on_each_member's_sign": {"agree": 3, "disagree": 0}, "on_each_pair's_order": {"agree": 2, "disagree": 0, "too_close_to_tell": 1}, "mean_difference": 0.0133, "mean_absolute_difference_as_percent_of_the_mean_size": 1.3, "mean_absolute_difference_in_changes_between_members_as_percent_of_their_mean_size": 4.0}}}, {"quantity": "the threshold at 0 K of dissociative ionisation, in eV", "methods_and_checks": ["A threshold is the least energy that an electron has to bring for the parts at rest, with no barrier or resonance calculated, and a negative one means that the step gives out energy. Single points in PySCF, in a triple-zeta basis with diffuse functions (quadruple zeta for CCSD(T)), on ωB97X-D3(BJ) structures, with a shared spin–orbit shift and, unless the value is vertical, zero-point energy. A member may never have been made. Each ion has the lowest form that any start reached. Other isomers weren't searched for, and may lie lower. The check that follows covers only the members that are marked as within it. On 16 measured thresholds of dissociative ionisation (of halomethanes, three hydrides and three carbonyls), ωB97M-V is off by a mean of 0.25 eV (2.1%), which passes the limit of 3% that was set beforehand, as do its trends."], "members": [{"member": "e⁻ + CHFI2 → CHFI⁺ + I + 2 e⁻ (X = H)", "note": "It's within the check.", "ωB97M-V": 10.1, "PBE0-D3(BJ)": 10.21, "r²SCAN-D4": 10.13, "B2GP-PLYP-D3(BJ)": 10.12, "CCSD(T)": 10.12}, {"member": "e⁻ + CFClI2 → CFClI⁺ + I + 2 e⁻ (X = Cl)", "note": "It's within the check.", "ωB97M-V": 9.62, "PBE0-D3(BJ)": 9.68, "r²SCAN-D4": 9.58, "B2GP-PLYP-D3(BJ)": 9.67, "CCSD(T)": 9.7}, {"member": "e⁻ + CFBrI2 → CFBrI⁺ + I + 2 e⁻ (X = Br)", "note": "It's within the check.", "ωB97M-V": 9.57, "PBE0-D3(BJ)": 9.61, "r²SCAN-D4": 9.5, "B2GP-PLYP-D3(BJ)": 9.61, "CCSD(T)": 9.63}], "agreement": {"margin": 0.05, "all methods": {"on_each_member's_sign": {"agree": 3, "disagree": 0}, "on_each_pair's_order": {"agree": 2, "disagree": 0, "too_close_to_tell": 1}}, "PBE0-D3(BJ) against ωB97M-V": {"on_each_member's_sign": {"agree": 3, "disagree": 0}, "on_each_pair's_order": {"agree": 2, "disagree": 0, "too_close_to_tell": 1}, "mean_difference": 0.07, "mean_absolute_difference_as_percent_of_the_mean_size": 0.7, "mean_absolute_difference_in_changes_between_members_as_percent_of_their_mean_size": 13.2}, "r²SCAN-D4 against ωB97M-V": {"on_each_member's_sign": {"agree": 3, "disagree": 0}, "on_each_pair's_order": {"agree": 2, "disagree": 0, "too_close_to_tell": 1}, "mean_difference": -0.0267, "mean_absolute_difference_as_percent_of_the_mean_size": 0.5, "mean_absolute_difference_in_changes_between_members_as_percent_of_their_mean_size": 18.9}, "B2GP-PLYP-D3(BJ) against ωB97M-V": {"on_each_member's_sign": {"agree": 3, "disagree": 0}, "on_each_pair's_order": {"agree": 2, "disagree": 0, "too_close_to_tell": 1}, "mean_difference": 0.0367, "mean_absolute_difference_as_percent_of_the_mean_size": 0.4, "mean_absolute_difference_in_changes_between_members_as_percent_of_their_mean_size": 5.7}, "CCSD(T) against ωB97M-V": {"on_each_member's_sign": {"agree": 3, "disagree": 0}, "on_each_pair's_order": {"agree": 2, "disagree": 0, "too_close_to_tell": 1}, "mean_difference": 0.0533, "mean_absolute_difference_as_percent_of_the_mean_size": 0.5, "mean_absolute_difference_in_changes_between_members_as_percent_of_their_mean_size": 11.3}}}, {"quantity": "the threshold at 0 K of dissociative attachment, with the electron on what remains, in eV", "methods_and_checks": ["A threshold is the least energy that an electron has to bring for the parts at rest, with no barrier or resonance calculated, and a negative one means that the step gives out energy. Single points in PySCF, in a triple-zeta basis with diffuse functions (quadruple zeta for CCSD(T)), on ωB97X-D3(BJ) structures, with a shared spin–orbit shift and, unless the value is vertical, zero-point energy. A member may never have been made. Each ion has the lowest form that any start reached. Other isomers weren't searched for, and may lie lower. Thresholds of attachment aren't checked against measurements."], "members": [{"member": "e⁻ + CHFI2 → CHFI⁻ + I (X = H)", "ωB97M-V": 0.45, "PBE0-D3(BJ)": 0.65, "r²SCAN-D4": 0.53, "B2GP-PLYP-D3(BJ)": 0.58, "CCSD(T)": 0.48}, {"member": "e⁻ + CFClI2 → CFClI⁻ + I (X = Cl)", "ωB97M-V": -0.52, "PBE0-D3(BJ)": -0.39, "r²SCAN-D4": -0.6, "B2GP-PLYP-D3(BJ)": -0.4, "CCSD(T)": -0.51}, {"member": "e⁻ + CFBrI2 → CFBrI⁻ + I (X = Br)", "ωB97M-V": -0.62, "PBE0-D3(BJ)": -0.51, "r²SCAN-D4": -0.73, "B2GP-PLYP-D3(BJ)": -0.5, "CCSD(T)": -0.63}], "agreement": {"margin": 0.05, "all methods": {"on_each_member's_sign": {"agree": 3, "disagree": 0}, "on_each_pair's_order": {"agree": 3, "disagree": 0}}, "PBE0-D3(BJ) against ωB97M-V": {"on_each_member's_sign": {"agree": 3, "disagree": 0}, "on_each_pair's_order": {"agree": 3, "disagree": 0}, "mean_difference": 0.147, "mean_absolute_difference_as_percent_of_the_mean_size": 27.7, "mean_absolute_difference_in_changes_between_members_as_percent_of_their_mean_size": 8.4}, "r²SCAN-D4 against ωB97M-V": {"on_each_member's_sign": {"agree": 3, "disagree": 0}, "on_each_pair's_order": {"agree": 3, "disagree": 0}, "mean_difference": -0.0367, "mean_absolute_difference_as_percent_of_the_mean_size": 17.0, "mean_absolute_difference_in_changes_between_members_as_percent_of_their_mean_size": 17.8}, "B2GP-PLYP-D3(BJ) against ωB97M-V": {"on_each_member's_sign": {"agree": 3, "disagree": 0}, "on_each_pair's_order": {"agree": 3, "disagree": 0}, "mean_difference": 0.123, "mean_absolute_difference_as_percent_of_the_mean_size": 23.3, "mean_absolute_difference_in_changes_between_members_as_percent_of_their_mean_size": 0.9}, "CCSD(T) against ωB97M-V": {"on_each_member's_sign": {"agree": 3, "disagree": 0}, "on_each_pair's_order": {"agree": 3, "disagree": 0}, "mean_difference": 0.01, "mean_absolute_difference_as_percent_of_the_mean_size": 3.1, "mean_absolute_difference_in_changes_between_members_as_percent_of_their_mean_size": 3.7}}}]}